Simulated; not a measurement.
{"formula": "NaInThBr6", "space_group": "P-31c", "property": "Bader charges", "method": {"name": "r²SCAN+rVV10, with Bader's analysis of the density", "program": "our DFT code", "known_error": "In our tests on over 100 crystals, our DFT code's and VASP's mean charges of an element differed by 0.01 e in the median, and by about 0.3 e at most, in perchlorates, where our DFT code's match a calculation with all the electrons."}, "notes": ["A Bader charge is not an oxidation state: in a salt it's usually smaller, and in an alloy it also counts how the atoms share the space.", "Our own script averages the atoms' charges, and gives any maximum of the density on a bond between two like atoms of a non-metal or metalloid to those atoms.", "The values leave out spin–orbit coupling.", "The remaining notes are on the crystal's structure and ground state.", "The gap of a halide in r²SCAN+rVV10 is typically 25 to 35% too narrow, by our tests.", "With spin–orbit coupling a gap in r²SCAN+rVV10 is usually too narrow, so it needn't be nearer the real one than the gap without."], "structure": {"cell": {"a": 7.46, "c": 13.536}, "sites": [["Na", "2c", "1/3", "2/3", 0.25], ["In", "2b", 0, 0, 0], ["Th", "2d", "2/3", "1/3", 0.25], ["Br", "12i", 0.0088, 0.3697, 0.6286]], "relaxed_in": "r²SCAN+rVV10", "starting_structure": "a calculated one from the Alexandria database"}, "values": {"mean_charges_e": {"Na": 0.87, "In": 0.79, "Th": 2.46, "Br": -0.69}, "mean_basin_volumes_Å3": {"Na": 9.5, "In": 31.4, "Th": 21.4, "Br": 42.8}}, "ground_state": {"method": "r²SCAN+rVV10", "program": "our DFT code", "energy_above_hull_meV_per_atom": 39, "magnetic_order": "none"}, "notes_on_the_results": {"notes": ["The basins leave out 2% of the cell, where the density is under 0.001 electrons per bohr³."]}, "run_times": {"this_property": ["Our DFT code, r²SCAN+rVV10 single point with Bader charges (18 atoms, 75 k-points): 19 s on 16 vCPUs (Intel Xeon)."]}}